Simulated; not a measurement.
{"formula": "GdAu3Al7", "space_group": "R-3c", "property": "electric field gradients and quadrupole couplings", "method": {"name": "r²SCAN", "program": "dft", "known_error": "These runs use the DFT code's usual PAW data, as the ground state did."}, "notes": ["The gradients are for atoms at rest. Vzz is the tensor's principal value of largest size. A coupling is the size of eQVzz/h, for the isotope's tabulated quadrupole moment Q (Stone, IAEA, INDC(NDS)-0833, 2021). A site's number counts its element's sites in the structure's order.", "Spin–orbit coupling is left out, which can move the gradients at and beside Gd and Au. In our tests it moved some heavy elements' by next to nothing, and Bi's in Bi₂Se₃ by over half.", "The gradient at Gd is less sure than the known error says: in our tests on three metals, Gd's was 0.4 to 1.6 times the measured one.", "The gradients are those of the magnetic state, whose order, uneven filling of the orbitals or slight distortion can give a site a gradient or an asymmetry that the structure's symmetry forbids. Where it makes a site's atoms differ, the largest is given. An NQR line leaves out the hyperfine field of that order, which would split it.", "The remaining notes are on the crystal's structure and ground state.", "r²SCAN can choose the wrong magnetic order in a metal."], "caution": "Some of these results are doubtful; see the notes after them.", "values": {"sites": {"Gd": {"Vzz_1e21_V_per_m2": 3.45, "asymmetry": 0.03, "isotope": "155Gd", "quadrupole_coupling_size_MHz": 106, "highest_NQR_line_MHz": 53.0}, "Au": {"Vzz_1e21_V_per_m2": -6.18, "asymmetry": 0.86, "Vzz_axis": "along c", "isotope": "197Au", "quadrupole_coupling_size_MHz": 81.7, "highest_NQR_line_MHz": 45.7}, "Al1": {"Vzz_1e21_V_per_m2": -0.53, "asymmetry": 0.0, "isotope": "27Al", "quadrupole_coupling_size_MHz": 1.88, "highest_NQR_line_MHz": 0.564}, "Al2": {"Vzz_1e21_V_per_m2": 2.25, "asymmetry": 0.57, "isotope": "27Al", "quadrupole_coupling_size_MHz": 7.98, "highest_NQR_line_MHz": 2.27}}}, "structure": {"cell": {"a": 8.07, "c": 20.997}, "sites": [["Gd", "6b", 0, 0, 0], ["Au", "18e", 0.3238, 0, 0.25], ["Al", "6a", 0, 0, 0.25], ["Al", "36f", 0.0102, 0.2049, 0.137]], "relaxed_in": "r²SCAN", "starting_structure": "a measured one from the Crystallography Open Database"}, "ground_state": {"method": "r²SCAN", "program": "dft", "energy_above_hull_meV_per_atom": 2, "magnetic_order": "antiferromagnetic", "kind_of_order_is_decided_in_this_method": false}, "notes_on_the_results": {"notes": ["At Au, a coarser mesh of k-points changes the gradient by 7%.", "By Löwdin's projections in the DFT code, Au's d orbitals hold 9.49 electrons, and dxy + dx²−y² − (dxz + dyz)/2 − dz² is 0.00, with z along the axis of Vzz. These counts move charge from anions to cations, so they compare only between sites with like neighbours, and to about 0.03 electron. A positive imbalance makes Vzz more positive, but uneven p orbitals, which aren't counted, often outweigh it.", "The gradient at Au is less sure than the known error says. Those of linear gold(I) were 11 to 38% too small, and those of square-planar gold(III) up to 1.9 mm/s off, most of all where the measured one is near zero.", "At Gd, Al1 and Al2, a coarser mesh of k-points may change the gradient by up to a quarter, or by 0.04 × 10²¹ V/m² where it is small.", "Where the asymmetry is near 1, Vzz's sign and axis say little.", "The remaining notes are on the crystal's structure and ground state.", "The magnetic order is undecided, since the lowest states are too close to rank with confidence."]}, "run_times": {"this_property": ["r²SCAN single point with electric field gradients, 3 runs (44 atoms, 144 k-points, spin-polarised): 2.1 to 6.6 min each on 16 vCPUs (Intel Xeon), summing to 14 min.", "r²SCAN search for the lowest filling of the orbitals with electric field gradients (44 atoms, 144 k-points, spin-polarised): 4.3 min on 16 vCPUs (Intel Xeon).", "r²SCAN single point with electric field gradients on a coarser k-mesh as a check, 3 runs (44 atoms, 72 k-points, spin-polarised): 2.4 to 3.8 min each on 16 vCPUs (Intel Xeon), summing to 9.8 min.", "r²SCAN search for the lowest filling of the orbitals with electric field gradients on a coarser k-mesh as a check (44 atoms, 72 k-points, spin-polarised): 3.9 min on 16 vCPUs (Intel Xeon).", "r²SCAN single point (44 atoms, 108 k-points, spin-polarised): 2.8 min on 16 vCPUs (AMD EPYC).", "Together these used 9.3 vCPU-hours."]}}